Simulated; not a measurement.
{"series": "dissociative adsorption, as the crystal changes (reaction: GaCl₃(g) → GaCl₂* + Cl*; face: (110); cover of the other sites: none; site: two bonded surface atoms)", "what_changes": "the crystal", "about": "These values are gathered from the members' own records, and the series may have further members that aren't given here. A pair of members is compared in the methods that have both. The methods disagree on it if two put it in opposite orders, each by more than any stated margin, and it's otherwise too close to tell if one is within that margin. Signs are counted likewise. A percentage is null where the mean size is within the margin. Agreement between methods doesn't show that they're right.", "quantities": [{"quantity": "the barrier from the lowest earlier minimum on the surface to the saddle, in eV", "methods_and_checks": ["Plane-wave PAW DFT on slabs in the DFT code, with no zero-point terms. A learned potential proposed the structures, r²SCAN+rVV10 converged them, and any other method is a single point on those. This sort of step missed our check against measurements. Against 3 measured activation energies of hydrides' and HCl's sticking on Si(001) and Ge(001), with zero-point terms added and the lowest of our mechanisms for each, r²SCAN+rVV10 was off by 0.33 eV on average (98% of their mean size), and too low in each. On the same structures the error was 0.26 eV (77%) in HSE06-D3(BJ), 0.21 eV (62%) in rev-vdW-DF2, 0.19 eV (57%) in RPBE. An apparent activation energy of sticking is only a rough measure of the saddle's energy from the gas. RPBE has no dispersion term, so can put a state that dispersion binds, as it does a large adsorbed molecule, far too high. The methods' agreement is therefore also counted without it."], "members": [{"member": "AlSb, at two bonded surface atoms (bare Al and bare Sb)", "note": "Its own record lists a doubt. In its lowest product a fragment is also bonded to a further atom of the surface, and other members may have missed such a form. Its saddle is very loose, or another motion's.", "r²SCAN+rVV10": 0.58, "HSE06-D3(BJ)": 0.54, "rev-vdW-DF2": 0.48, "RPBE": 0.31, "ωB97M-V": 0.53}, {"member": "GaAs, at two bonded surface atoms (bare Ga and bare As)", "r²SCAN+rVV10": 0.82, "HSE06-D3(BJ)": 0.79, "rev-vdW-DF2": 0.73, "RPBE": 0.6, "ωB97M-V": 0.78}, {"member": "GaSb, at two bonded surface atoms (bare Ga and bare Sb)", "r²SCAN+rVV10": 0.87, "HSE06-D3(BJ)": 0.84, "rev-vdW-DF2": 0.78, "RPBE": 0.63, "ωB97M-V": 0.8}, {"member": "InAs, at two bonded surface atoms (bare In and bare As)", "r²SCAN+rVV10": 0.87, "HSE06-D3(BJ)": 0.83, "rev-vdW-DF2": 0.76, "RPBE": 0.63, "ωB97M-V": 0.81}, {"member": "InP, at two bonded surface atoms (bare In and bare P)", "r²SCAN+rVV10": 0.89, "HSE06-D3(BJ)": 0.84, "rev-vdW-DF2": 0.78, "RPBE": 0.65, "ωB97M-V": 0.83}, {"member": "InSb, at two bonded surface atoms (bare In and bare Sb)", "r²SCAN+rVV10": 0.89, "HSE06-D3(BJ)": 0.84, "rev-vdW-DF2": 0.79, "RPBE": 0.66, "ωB97M-V": 0.81}], "agreement": {"margin": 0.03, "all methods but RPBE": {"on_each_member's_sign": {"agree": 6, "disagree": 0}, "on_each_pair's_order": {"agree": 6, "disagree": 0, "too_close_to_tell": 9}}, "all methods": {"on_each_member's_sign": {"agree": 6, "disagree": 0}, "on_each_pair's_order": {"agree": 6, "disagree": 0, "too_close_to_tell": 9}}, "HSE06-D3(BJ) against r²SCAN+rVV10": {"on_each_member's_sign": {"agree": 6, "disagree": 0}, "on_each_pair's_order": {"agree": 9, "disagree": 0, "too_close_to_tell": 6}, "mean_difference": -0.04, "mean_absolute_difference_as_percent_of_the_mean_size": 4.9, "mean_absolute_difference_in_changes_between_members_as_percent_of_their_mean_size": 9.1}, "rev-vdW-DF2 against r²SCAN+rVV10": {"on_each_member's_sign": {"agree": 6, "disagree": 0}, "on_each_pair's_order": {"agree": 8, "disagree": 0, "too_close_to_tell": 7}, "mean_difference": -0.1, "mean_absolute_difference_as_percent_of_the_mean_size": 12.2, "mean_absolute_difference_in_changes_between_members_as_percent_of_their_mean_size": 9.1}, "ωB97M-V against r²SCAN+rVV10": {"on_each_member's_sign": {"agree": 6, "disagree": 0}, "on_each_pair's_order": {"agree": 6, "disagree": 0, "too_close_to_tell": 9}, "mean_difference": -0.06, "mean_absolute_difference_as_percent_of_the_mean_size": 7.3, "mean_absolute_difference_in_changes_between_members_as_percent_of_their_mean_size": 14.8}, "RPBE against r²SCAN+rVV10": {"on_each_member's_sign": {"agree": 6, "disagree": 0}, "on_each_pair's_order": {"agree": 7, "disagree": 0, "too_close_to_tell": 8}, "mean_difference": -0.24, "mean_absolute_difference_as_percent_of_the_mean_size": 29.3, "mean_absolute_difference_in_changes_between_members_as_percent_of_their_mean_size": 15.9}}}, {"quantity": "the largest rise on the whole way from the reactants to the products, any desorption included, in eV", "methods_and_checks": ["Plane-wave PAW DFT on slabs in the DFT code, with no zero-point terms. A learned potential proposed the structures, r²SCAN+rVV10 converged them, and any other method is a single point on those. This sort of step missed our check against measurements. Against 3 measured activation energies of hydrides' and HCl's sticking on Si(001) and Ge(001), with zero-point terms added and the lowest of our mechanisms for each, r²SCAN+rVV10 was off by 0.33 eV on average (98% of their mean size), and too low in each. On the same structures the error was 0.26 eV (77%) in HSE06-D3(BJ), 0.21 eV (62%) in rev-vdW-DF2, 0.19 eV (57%) in RPBE. An apparent activation energy of sticking is only a rough measure of the saddle's energy from the gas. RPBE has no dispersion term, so can put a state that dispersion binds, as it does a large adsorbed molecule, far too high. The methods' agreement is therefore also counted without it."], "members": [{"member": "AlSb, at two bonded surface atoms (bare Al and bare Sb)", "note": "Its own record lists a doubt. In its lowest product a fragment is also bonded to a further atom of the surface, and other members may have missed such a form. Its saddle is very loose, or another motion's.", "r²SCAN+rVV10": 0.58, "HSE06-D3(BJ)": 0.54, "rev-vdW-DF2": 0.48, "RPBE": 0.31, "ωB97M-V": 0.53}, {"member": "GaAs, at two bonded surface atoms (bare Ga and bare As)", "r²SCAN+rVV10": 0.82, "HSE06-D3(BJ)": 0.79, "rev-vdW-DF2": 0.73, "RPBE": 0.6, "ωB97M-V": 0.78}, {"member": "GaSb, at two bonded surface atoms (bare Ga and bare Sb)", "r²SCAN+rVV10": 0.87, "HSE06-D3(BJ)": 0.84, "rev-vdW-DF2": 0.78, "RPBE": 0.63, "ωB97M-V": 0.8}, {"member": "InAs, at two bonded surface atoms (bare In and bare As)", "r²SCAN+rVV10": 0.87, "HSE06-D3(BJ)": 0.83, "rev-vdW-DF2": 0.76, "RPBE": 0.63, "ωB97M-V": 0.81}, {"member": "InP, at two bonded surface atoms (bare In and bare P)", "r²SCAN+rVV10": 0.89, "HSE06-D3(BJ)": 0.84, "rev-vdW-DF2": 0.78, "RPBE": 0.65, "ωB97M-V": 0.83}, {"member": "InSb, at two bonded surface atoms (bare In and bare Sb)", "r²SCAN+rVV10": 0.89, "HSE06-D3(BJ)": 0.84, "rev-vdW-DF2": 0.79, "RPBE": 0.66, "ωB97M-V": 0.81}], "agreement": {"margin": 0.03, "all methods but RPBE": {"on_each_member's_sign": {"agree": 6, "disagree": 0}, "on_each_pair's_order": {"agree": 6, "disagree": 0, "too_close_to_tell": 9}}, "all methods": {"on_each_member's_sign": {"agree": 6, "disagree": 0}, "on_each_pair's_order": {"agree": 6, "disagree": 0, "too_close_to_tell": 9}}, "HSE06-D3(BJ) against r²SCAN+rVV10": {"on_each_member's_sign": {"agree": 6, "disagree": 0}, "on_each_pair's_order": {"agree": 9, "disagree": 0, "too_close_to_tell": 6}, "mean_difference": -0.04, "mean_absolute_difference_as_percent_of_the_mean_size": 4.9, "mean_absolute_difference_in_changes_between_members_as_percent_of_their_mean_size": 9.1}, "rev-vdW-DF2 against r²SCAN+rVV10": {"on_each_member's_sign": {"agree": 6, "disagree": 0}, "on_each_pair's_order": {"agree": 8, "disagree": 0, "too_close_to_tell": 7}, "mean_difference": -0.1, "mean_absolute_difference_as_percent_of_the_mean_size": 12.2, "mean_absolute_difference_in_changes_between_members_as_percent_of_their_mean_size": 9.1}, "ωB97M-V against r²SCAN+rVV10": {"on_each_member's_sign": {"agree": 6, "disagree": 0}, "on_each_pair's_order": {"agree": 6, "disagree": 0, "too_close_to_tell": 9}, "mean_difference": -0.06, "mean_absolute_difference_as_percent_of_the_mean_size": 7.3, "mean_absolute_difference_in_changes_between_members_as_percent_of_their_mean_size": 14.8}, "RPBE against r²SCAN+rVV10": {"on_each_member's_sign": {"agree": 6, "disagree": 0}, "on_each_pair's_order": {"agree": 7, "disagree": 0, "too_close_to_tell": 8}, "mean_difference": -0.24, "mean_absolute_difference_as_percent_of_the_mean_size": 29.3, "mean_absolute_difference_in_changes_between_members_as_percent_of_their_mean_size": 15.9}}}, {"quantity": "the saddle's energy from the gas, in eV", "methods_and_checks": ["Plane-wave PAW DFT on slabs in the DFT code, with no zero-point terms. A learned potential proposed the structures, r²SCAN+rVV10 converged them, and any other method is a single point on those. This sort of step missed our check against measurements. Against 3 measured activation energies of hydrides' and HCl's sticking on Si(001) and Ge(001), with zero-point terms added and the lowest of our mechanisms for each, r²SCAN+rVV10 was off by 0.33 eV on average (98% of their mean size), and too low in each. On the same structures the error was 0.26 eV (77%) in HSE06-D3(BJ), 0.21 eV (62%) in rev-vdW-DF2, 0.19 eV (57%) in RPBE. An apparent activation energy of sticking is only a rough measure of the saddle's energy from the gas. RPBE has no dispersion term, so can put a state that dispersion binds, as it does a large adsorbed molecule, far too high. The methods' agreement is therefore also counted without it."], "members": [{"member": "AlSb, at two bonded surface atoms (bare Al and bare Sb)", "note": "Its own record lists a doubt. In its lowest product a fragment is also bonded to a further atom of the surface, and other members may have missed such a form. Its saddle is very loose, or another motion's.", "r²SCAN+rVV10": -1.95, "HSE06-D3(BJ)": -2.21, "rev-vdW-DF2": -1.86, "RPBE": -1.07, "ωB97M-V": -2.03}, {"member": "GaAs, at two bonded surface atoms (bare Ga and bare As)", "r²SCAN+rVV10": -1.45, "HSE06-D3(BJ)": -1.7, "rev-vdW-DF2": -1.27, "RPBE": -0.37, "ωB97M-V": -1.49}, {"member": "GaSb, at two bonded surface atoms (bare Ga and bare Sb)", "r²SCAN+rVV10": -1.22, "HSE06-D3(BJ)": -1.49, "rev-vdW-DF2": -1.1, "RPBE": -0.31, "ωB97M-V": -1.3}, {"member": "InAs, at two bonded surface atoms (bare In and bare As)", "r²SCAN+rVV10": -1.44, "HSE06-D3(BJ)": -1.67, "rev-vdW-DF2": -1.27, "RPBE": -0.46, "ωB97M-V": -1.51}, {"member": "InP, at two bonded surface atoms (bare In and bare P)", "r²SCAN+rVV10": -1.65, "HSE06-D3(BJ)": -1.87, "rev-vdW-DF2": -1.47, "RPBE": -0.63, "ωB97M-V": -1.7}, {"member": "InSb, at two bonded surface atoms (bare In and bare Sb)", "r²SCAN+rVV10": -1.17, "HSE06-D3(BJ)": -1.42, "rev-vdW-DF2": -1.08, "RPBE": -0.34, "ωB97M-V": -1.26}], "agreement": {"margin": 0.03, "all methods but RPBE": {"on_each_member's_sign": {"agree": 6, "disagree": 0}, "on_each_pair's_order": {"agree": 13, "disagree": 0, "too_close_to_tell": 2}}, "all methods": {"on_each_member's_sign": {"agree": 6, "disagree": 0}, "on_each_pair's_order": {"agree": 12, "disagree": 0, "too_close_to_tell": 3}}, "HSE06-D3(BJ) against r²SCAN+rVV10": {"on_each_member's_sign": {"agree": 6, "disagree": 0}, "on_each_pair's_order": {"agree": 14, "disagree": 0, "too_close_to_tell": 1}, "mean_difference": -0.247, "mean_absolute_difference_as_percent_of_the_mean_size": 16.7, "mean_absolute_difference_in_changes_between_members_as_percent_of_their_mean_size": 6.5}, "rev-vdW-DF2 against r²SCAN+rVV10": {"on_each_member's_sign": {"agree": 6, "disagree": 0}, "on_each_pair's_order": {"agree": 13, "disagree": 0, "too_close_to_tell": 2}, "mean_difference": 0.138, "mean_absolute_difference_as_percent_of_the_mean_size": 9.3, "mean_absolute_difference_in_changes_between_members_as_percent_of_their_mean_size": 14.8}, "ωB97M-V against r²SCAN+rVV10": {"on_each_member's_sign": {"agree": 6, "disagree": 0}, "on_each_pair's_order": {"agree": 14, "disagree": 0, "too_close_to_tell": 1}, "mean_difference": -0.0683, "mean_absolute_difference_as_percent_of_the_mean_size": 4.6, "mean_absolute_difference_in_changes_between_members_as_percent_of_their_mean_size": 6.7}, "RPBE against r²SCAN+rVV10": {"on_each_member's_sign": {"agree": 6, "disagree": 0}, "on_each_pair's_order": {"agree": 12, "disagree": 0, "too_close_to_tell": 3}, "mean_difference": 0.95, "mean_absolute_difference_as_percent_of_the_mean_size": 64.2, "mean_absolute_difference_in_changes_between_members_as_percent_of_their_mean_size": 33.5}}}, {"quantity": "the adsorption energy, in eV", "methods_and_checks": ["Plane-wave PAW DFT on slabs in the DFT code, with no zero-point terms. A learned potential proposed the structures, r²SCAN+rVV10 converged them, and any other method is a single point on those. This sort of step missed our check against measurements. Against 3 measured activation energies of hydrides' and HCl's sticking on Si(001) and Ge(001), with zero-point terms added and the lowest of our mechanisms for each, r²SCAN+rVV10 was off by 0.33 eV on average (98% of their mean size), and too low in each. On the same structures the error was 0.26 eV (77%) in HSE06-D3(BJ), 0.21 eV (62%) in rev-vdW-DF2, 0.19 eV (57%) in RPBE. An apparent activation energy of sticking is only a rough measure of the saddle's energy from the gas. RPBE has no dispersion term, so can put a state that dispersion binds, as it does a large adsorbed molecule, far too high. The methods' agreement is therefore also counted without it."], "members": [{"member": "AlSb, at two bonded surface atoms (bare Al and bare Sb)", "note": "Its own record lists a doubt. In its lowest product a fragment is also bonded to a further atom of the surface, and other members may have missed such a form.", "r²SCAN+rVV10": -2.52, "HSE06-D3(BJ)": -2.75, "rev-vdW-DF2": -2.34, "RPBE": -1.38, "ωB97M-V": -2.55}, {"member": "GaAs, at two bonded surface atoms (bare Ga and bare As)", "r²SCAN+rVV10": -2.27, "HSE06-D3(BJ)": -2.49, "rev-vdW-DF2": -2.0, "RPBE": -0.97, "ωB97M-V": -2.27}, {"member": "GaSb, at two bonded surface atoms (bare Ga and bare Sb)", "r²SCAN+rVV10": -2.09, "HSE06-D3(BJ)": -2.33, "rev-vdW-DF2": -1.89, "RPBE": -0.94, "ωB97M-V": -2.1}, {"member": "InAs, at two bonded surface atoms (bare In and bare As)", "r²SCAN+rVV10": -2.31, "HSE06-D3(BJ)": -2.5, "rev-vdW-DF2": -2.03, "RPBE": -1.1, "ωB97M-V": -2.31}, {"member": "InP, at two bonded surface atoms (bare In and bare P)", "r²SCAN+rVV10": -2.54, "HSE06-D3(BJ)": -2.71, "rev-vdW-DF2": -2.25, "RPBE": -1.28, "ωB97M-V": -2.54}, {"member": "InSb, at two bonded surface atoms (bare In and bare Sb)", "r²SCAN+rVV10": -2.06, "HSE06-D3(BJ)": -2.26, "rev-vdW-DF2": -1.86, "RPBE": -1.0, "ωB97M-V": -2.06}], "agreement": {"margin": 0.03, "all methods but RPBE": {"on_each_member's_sign": {"agree": 6, "disagree": 0}, "on_each_pair's_order": {"agree": 12, "disagree": 0, "too_close_to_tell": 3}}, "all methods": {"on_each_member's_sign": {"agree": 6, "disagree": 0}, "on_each_pair's_order": {"agree": 10, "disagree": 1, "too_close_to_tell": 4}}, "HSE06-D3(BJ) against r²SCAN+rVV10": {"on_each_member's_sign": {"agree": 6, "disagree": 0}, "on_each_pair's_order": {"agree": 12, "disagree": 0, "too_close_to_tell": 3}, "mean_difference": -0.208, "mean_absolute_difference_as_percent_of_the_mean_size": 9.1, "mean_absolute_difference_in_changes_between_members_as_percent_of_their_mean_size": 13.1}, "rev-vdW-DF2 against r²SCAN+rVV10": {"on_each_member's_sign": {"agree": 6, "disagree": 0}, "on_each_pair's_order": {"agree": 12, "disagree": 0, "too_close_to_tell": 3}, "mean_difference": 0.237, "mean_absolute_difference_as_percent_of_the_mean_size": 10.3, "mean_absolute_difference_in_changes_between_members_as_percent_of_their_mean_size": 23.1}, "ωB97M-V against r²SCAN+rVV10": {"on_each_member's_sign": {"agree": 6, "disagree": 0}, "on_each_pair's_order": {"agree": 13, "disagree": 0, "too_close_to_tell": 2}, "mean_difference": -0.00667, "mean_absolute_difference_as_percent_of_the_mean_size": 0.3, "mean_absolute_difference_in_changes_between_members_as_percent_of_their_mean_size": 4.8}, "RPBE against r²SCAN+rVV10": {"on_each_member's_sign": {"agree": 6, "disagree": 0}, "on_each_pair's_order": {"agree": 11, "disagree": 0, "too_close_to_tell": 4}, "mean_difference": 1.19, "mean_absolute_difference_as_percent_of_the_mean_size": 51.6, "mean_absolute_difference_in_changes_between_members_as_percent_of_their_mean_size": 43.4}}}, {"quantity": "the reaction energy, in eV", "methods_and_checks": ["Plane-wave PAW DFT on slabs in the DFT code, with no zero-point terms. A learned potential proposed the structures, r²SCAN+rVV10 converged them, and any other method is a single point on those. This sort of step missed our check against measurements. Against 3 measured activation energies of hydrides' and HCl's sticking on Si(001) and Ge(001), with zero-point terms added and the lowest of our mechanisms for each, r²SCAN+rVV10 was off by 0.33 eV on average (98% of their mean size), and too low in each. On the same structures the error was 0.26 eV (77%) in HSE06-D3(BJ), 0.21 eV (62%) in rev-vdW-DF2, 0.19 eV (57%) in RPBE. An apparent activation energy of sticking is only a rough measure of the saddle's energy from the gas. RPBE has no dispersion term, so can put a state that dispersion binds, as it does a large adsorbed molecule, far too high. The methods' agreement is therefore also counted without it."], "members": [{"member": "AlSb, at two bonded surface atoms (bare Al and bare Sb)", "note": "Its own record lists a doubt. In its lowest product a fragment is also bonded to a further atom of the surface, and other members may have missed such a form.", "r²SCAN+rVV10": -2.39, "HSE06-D3(BJ)": -2.67, "rev-vdW-DF2": -2.3, "RPBE": -1.23}, {"member": "GaAs, at two bonded surface atoms (bare Ga and bare As)", "r²SCAN+rVV10": -1.75, "HSE06-D3(BJ)": -2.03, "rev-vdW-DF2": -1.56, "RPBE": -0.4, "ωB97M-V": -1.82}, {"member": "GaSb, at two bonded surface atoms (bare Ga and bare Sb)", "r²SCAN+rVV10": -1.69, "HSE06-D3(BJ)": -2.0, "rev-vdW-DF2": -1.58, "RPBE": -0.51, "ωB97M-V": -1.78}, {"member": "InAs, at two bonded surface atoms (bare In and bare As)", "r²SCAN+rVV10": -1.77, "HSE06-D3(BJ)": -2.0, "rev-vdW-DF2": -1.58, "RPBE": -0.55, "ωB97M-V": -1.85}, {"member": "InP, at two bonded surface atoms (bare In and bare P)", "r²SCAN+rVV10": -1.91, "HSE06-D3(BJ)": -2.13, "rev-vdW-DF2": -1.71, "RPBE": -0.64, "ωB97M-V": -1.99}, {"member": "InSb, at two bonded surface atoms (bare In and bare Sb)", "r²SCAN+rVV10": -1.61, "HSE06-D3(BJ)": -1.86, "rev-vdW-DF2": -1.5, "RPBE": -0.55, "ωB97M-V": -1.69}], "agreement": {"margin": 0.03, "all methods but RPBE": {"on_each_member's_sign": {"agree": 6, "disagree": 0}, "on_each_pair's_order": {"agree": 12, "disagree": 0, "too_close_to_tell": 3}}, "all methods": {"on_each_member's_sign": {"agree": 6, "disagree": 0}, "on_each_pair's_order": {"agree": 9, "disagree": 3, "too_close_to_tell": 3}}, "HSE06-D3(BJ) against r²SCAN+rVV10": {"on_each_member's_sign": {"agree": 6, "disagree": 0}, "on_each_pair's_order": {"agree": 12, "disagree": 0, "too_close_to_tell": 3}, "mean_difference": -0.262, "mean_absolute_difference_as_percent_of_the_mean_size": 14.1, "mean_absolute_difference_in_changes_between_members_as_percent_of_their_mean_size": 13.8}, "rev-vdW-DF2 against r²SCAN+rVV10": {"on_each_member's_sign": {"agree": 6, "disagree": 0}, "on_each_pair's_order": {"agree": 12, "disagree": 0, "too_close_to_tell": 3}, "mean_difference": 0.148, "mean_absolute_difference_as_percent_of_the_mean_size": 8.0, "mean_absolute_difference_in_changes_between_members_as_percent_of_their_mean_size": 19.0}, "ωB97M-V against r²SCAN+rVV10": {"on_each_member's_sign": {"agree": 5, "disagree": 0}, "on_each_pair's_order": {"agree": 9, "disagree": 0, "too_close_to_tell": 1}, "mean_difference": -0.08, "mean_absolute_difference_as_percent_of_the_mean_size": 4.6, "mean_absolute_difference_in_changes_between_members_as_percent_of_their_mean_size": 5.9}, "RPBE against r²SCAN+rVV10": {"on_each_member's_sign": {"agree": 6, "disagree": 0}, "on_each_pair's_order": {"agree": 10, "disagree": 3, "too_close_to_tell": 2}, "mean_difference": 1.21, "mean_absolute_difference_as_percent_of_the_mean_size": 65.1, "mean_absolute_difference_in_changes_between_members_as_percent_of_their_mean_size": 39.7}}}]}